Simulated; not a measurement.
{"formula": "CrPd14In", "space_group": "P4/mmm", "property": "magnetic ground state among collinear orders", "method": {"name": "r²SCAN", "program": "dft", "known_error": "On metals of V to Ni other than oxides and halides in our tests, it told rightly whether a magnet has a net moment or is an antiferromagnet in 82 of 96, made strong magnets' net moments 14% too large on average, and gave moments to 13 of 22 that have no magnetic order. Its competing phases and elements may have used any of our builds. Put on one zero, their energies agreed within 0.13 meV per atom in nine of ten, but about one magnetic run in fifty ended in another state."}, "notes": ["The moments are spins alone, and a site's is that within a sphere whose radius is about 0.4 of its atom's shortest bond.", "A label such as Pd1 counts that element's sites, in the structure's order.", "The polarisation is averaged over about 0.1 eV.", "Moments that are too large can reverse the polarisation's sign, as they do in iron.", "r²SCAN puts the magnetic metals Cr, Fe and Co too low in energy beside many of their compounds, so one that has been made can seem unstable, most of all where that element is among its competing phases.", "In our tests r²SCAN made most magnetic metals' net moments too large, a few by over half. A weak moment can be several times too large, and even a large one may not be real."], "caution": "Some of these results are doubtful; see the notes after them.", "values": {"magnetic_order": "ferromagnetic", "kind_of_order_is_decided_in_this_method": false, "net_moment_μB_per_formula_unit": 2.52, "magnetisation_T": 0.12, "site_moments_μB": {"Cr": 3.35, "Pd1": 0.07, "Pd2": -0.2, "Pd3": -0.13, "Pd4": -0.05, "Pd5": -0.09}, "spin_polarisation_at_fermi_level_percent": 35, "list_of_orders": [{"order": "parallel spins, with some smaller moments reversed", "energy_meV_per_magnetic_atom": 0}, {"order": "spins opposed in none of the Cr–Cr pairs at 5.56 Å and all at 7.84 Å", "energy_meV_per_magnetic_atom": 2.5}, {"order": "spins opposed in half of the Cr–Cr pairs at 5.56 Å and none at 7.84 Å", "energy_meV_per_magnetic_atom": 17.2}, {"order": "spins opposed in all of the Cr–Cr pairs at 5.56 Å and all at 7.84 Å", "energy_meV_per_magnetic_atom": 18.3}]}, "structure": {"cell": {"a": 5.558, "c": 7.838}, "sites": [["Cr", "1a", 0, 0, 0], ["Pd", "1b", 0, 0, 0.5], ["Pd", "1d", 0.5, 0.5, 0.5], ["Pd", "2e", 0, 0.5, 0.5], ["Pd", "2f", 0, 0.5, 0], ["Pd", "8r", 0.2474, 0.2474, 0.2489], ["In", "1c", 0.5, 0.5, 0]], "relaxed_in": "r²SCAN", "starting_structure": "a calculated one from the Alexandria database"}, "ground_state": {"method": "r²SCAN", "program": "dft", "energy_above_hull_meV_per_atom": 14}, "notes_on_the_results": {"notes": ["By their coarse meshes of k-points, the list's energies can be several meV off.", "The magnetic order is undecided, since the lowest states are too close to rank with confidence. One of them has opposed spins and no net moment, and the values are for another.", "This is the lowest state found from seven collinear starts. The list's distances and energies, per Cr, are from rougher runs with fewer k-points, on the structure relaxed from parallel spins. With the two compared states relaxed and with the full k-points, the best other state lies 14.3 meV per Cr higher. The comparison of the orders leaves out another run of the search, which is antiferromagnetic, with a net 0.0 μB per formula unit, and lies 3.7 meV per Cr above this state, though it has 75% of this state's k-points and is from another build of the DFT code. The list leaves out further states, from +23 up."]}}